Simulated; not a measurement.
{"formula": "La6Au5Zn", "space_group": "Immm", "property": "Mössbauer parameters", "of": {"nucleus": "197Au"}, "method": {"name": "r²SCAN", "program": "dft", "known_error": "Those of linear gold(I) were 11 to 38% too small, and those of square-planar gold(III) up to 1.9 mm/s off, most of all where the measured one is near zero."}, "notes": ["Spin–orbit coupling is left out, which can move the gradients at and beside Au. In our tests it moved some heavy elements' by next to nothing, and Bi's in Bi₂Se₃ by over half.", "Where the asymmetry is near 1, the signs and Vzz's axis say little.", "The line was fitted to shifts from −1.47 to +2.45 mm/s, so one outside that range may be further off."], "caution": "Some of these results are doubtful; see the notes after them.", "values": {"sites": {"Au1": {"isomer_shift_mm_per_s": null, "quadrupole_splitting_mm_per_s": 0.82, "Vzz_1e21_V_per_m2": 7.06, "asymmetry": 0.78, "Vzz_axis": "along a"}, "Au2": {"isomer_shift_mm_per_s": null, "quadrupole_splitting_mm_per_s": 0.15, "Vzz_1e21_V_per_m2": 1.39, "asymmetry": 0.37, "Vzz_axis": "along c"}, "Au3": {"isomer_shift_mm_per_s": null, "quadrupole_splitting_mm_per_s": 0.75, "Vzz_1e21_V_per_m2": 6.16, "asymmetry": 1.0}}}, "structure": {"cell": {"a": 5.302, "b": 7.55, "c": 16.093}, "sites": [["La", "4g", 0, 0.2445, 0], ["La", "8l", 0, 0.2507, 0.3315], ["Au", "2b", 0, 0.5, 0.5], ["Au", "4i", 0, 0, 0.1685], ["Au", "4j", 0.5, 0, 0.3478], ["Zn", "2c", 0.5, 0.5, 0]], "relaxed_in": "r²SCAN", "starting_structure": "a calculated one from the Alexandria database"}, "ground_state": {"method": "r²SCAN", "program": "dft", "energy_above_hull_meV_per_atom": 51, "magnetic_order": "none"}, "notes_on_the_results": {"notes": ["The parameters are for atoms at rest. Velocities are for the γ ray of 77.3 keV. The splitting has the sign of eQVzz, for the ground level's tabulated quadrupole moment Q of +547 mb (Stone, IAEA, INDC(NDS)-0833, 2021). A site's number counts its element's sites in the structure's order.", "At Au1 the isomer shift comes out as +6.58 mm/s.", "At Au2 the isomer shift comes out as +6.96 mm/s.", "At Au2, a coarser mesh of k-points changes the quadrupole splitting by 0.03 mm/s.", "At Au3 the isomer shift comes out as +6.56 mm/s.", "At Au3 the asymmetry is so near 1 that the quadrupole splitting and Vzz have no sign.", "By Löwdin's projections in the DFT code, Au1's d orbitals hold 9.59 electrons, and dxy + dx²−y² − (dxz + dyz)/2 − dz² is +0.01, with z along the axis of Vzz; Au2's d orbitals hold 9.59 electrons, and dxy + dx²−y² − (dxz + dyz)/2 − dz² is 0.00, with z along the axis of Vzz; Au3's d orbitals hold 9.59 electrons, and dxy + dx²−y² − (dxz + dyz)/2 − dz² is 0.00, with z along the axis of Vzz. These counts move charge from anions to cations, so they compare only between sites with like neighbours, and to about 0.03 electron. A positive imbalance makes Vzz more positive, but uneven p orbitals, which aren't counted, often outweigh it.", "The isomer shift is against a source in Pt, from the density at the nucleus by a straight line that is fitted to the measured shifts of 12 sites. It misses those by nearly a fifth of their range, so the shift isn't given as a value."]}, "run_times": {"this_property": ["r²SCAN single point with electric field gradients (12 atoms, 576 k-points): 1.7 min on 4 vCPUs (Intel Xeon).", "r²SCAN single point with electric field gradients on a coarser k-mesh as a check (12 atoms, 320 k-points): 49 s on 4 vCPUs (Intel Xeon).", "r²SCAN single point (12 atoms, 320 k-points): 20 s on 16 vCPUs (AMD EPYC).", "Together these used 15 vCPU-minutes."]}}